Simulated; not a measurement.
{"material": "Cu₃Au(111) on TaB(111) (CrB structure)", "family": "metal films on borides", "design": {"metal": "Cu3Au(111)", "substrate": "TaB(111)"}, "interface": "Cu₃Au(111) on TaB(111) (CrB structure)", "metal_structure": "L1₂", "model": "A clean film on a clean face, at 0 K. It is strained to a common cell with at least six of its atoms to a layer, and never to a smaller one or a multiple of that, even where the two lattices match, so it usually meets the face at many different sites. The work of adhesion is the work to part them, or twice the metal's surface energy if that is less. The contact angle follows from it by the Young–Dupré equation.", "method": "r²SCAN+rVV10 with PAW at 450 eV, in the DFT code. The learned potential PET-MAD searched for the face's reconstruction and the film's placing, and DFT relaxed the lowest that it found, with the ceramic's lower half held and the film's outer layers rigid. There is no dipole correction. Each material's crystal and surface energy, and an insulator's band edges, were calculated once beforehand, and aren't among this design's timed runs.", "check_against_measurements": {"summary": "The work of adhesion was compared with published wetting, mostly read at second hand (Samsonov 1973, Passerone 2006 and 2007, and others). Nearly all is of liquid drops, whose works were divided by 0.78, the median ratio of the liquids' measured tensions to the calculated surface energies. On 18 pairs, changes were 1.21 J/m² off, against 1.36 for predicting none. All 18 were calculated to wet fully, though 13 were measured at over 90°, perhaps on oxidised faces. Each value is then twice the metal's surface energy, whatever the substrate. With one disputed pair, Cu on TiB₂, the method is no better than predicting no change. The height is unchecked. Those pairs are all on TiB₂, ZrB₂ and HfB₂, so the other borides are unchecked, as are films of Sb, Bi and compounds.", "properties": {"work of adhesion": {"bar": "missed, with an error in a change of 1.21 J/m² where at most 0.45 was allowed, and 55% of signs right where 80% were needed", "least_change_taken_as_resolved": "1.3 J/m²"}}}, "warnings": ["The film is perfectly ordered, and none of its elements is let gather at a face. Its contact angle is only formal."], "work_of_adhesion_J_per_m2": 3.26, "work_to_part_J_per_m2": 3.4, "work_to_part_before_sides_relax_J_per_m2": 4.02, "work_to_part_by_PET_MAD_J_per_m2": 2.97, "given_back_as_sides_relax_J_per_m2": {"film": 0.49, "ceramic": 0.13}, "contact_angle_degrees": 0, "metal_surface_energy_J_per_m2": 1.63, "ceramic_surface_energy_mean_of_both_faces_J_per_m2": 3.65, "first_layer_above_highest_ceramic_atom_angstrom": 1.83, "first_layer_to_nearest_ceramic_atom": {"Au–B": {"least_angstrom": 2.31, "mean_angstrom": 2.74, "film_atoms": 5, "film_atoms_near_the_least": 3, "near_means_within_angstrom": 0.35}, "Au–Ta": {"least_angstrom": 2.59, "mean_angstrom": 2.73, "film_atoms": 5, "film_atoms_near_the_least": 5, "near_means_within_angstrom": 0.35}, "Cu–B": {"least_angstrom": 2.06, "mean_angstrom": 2.45, "film_atoms": 15, "film_atoms_near_the_least": 10, "near_means_within_angstrom": 0.35}, "Cu–Ta": {"least_angstrom": 2.55, "mean_angstrom": 2.73, "film_atoms": 15, "film_atoms_near_the_least": 15, "near_means_within_angstrom": 0.35}}, "in_the_top_angstrom_of_a_cell_of_the_bare_face": "2 B and 2 Ta", "area_angstrom2": 122.1, "film_principal_strains": [0.0509, -0.0286], "angle_as_laid_between_film_shortest_in_plane_bond_and_face_shortest_repeat_degrees": 0.0, "k_mesh": [3, 2, 1], "crystals": ["TaB is indexed in Cmcm, with a = 3.272 Å, b = 8.666 Å, c = 3.150 Å, as DFT relaxed it. It started from the Crystallography Open Database's entry 2310099, which PET-MAD relaxed first.", "Cu₃Au is indexed in Pm-3m, with a = 3.716 Å, as DFT relaxed it. It started from the Crystallography Open Database's entry 9013496, which PET-MAD relaxed first."], "structure_relaxed_by_PET_MAD": {"cell_angstrom": [[-2.32, 8.785, 0.0], [-13.895, 0.0, 0.0], [0.0, 0.0, 26.78]], "elements": ["B", "B", "B", "B", "B", "B", "Ta", "Ta", "Ta", "Ta", "Ta", "Ta", "Ta", "Ta", "Ta", "Ta", "Ta", "Ta", "B", "B", "B", "B", "B", "B", "B", "B", "B", "B", "B", "B", "Ta", "Ta", "Ta", "Ta", "Ta", "Ta", "Ta", "Ta", "Ta", "Ta", "Ta", "Ta", "B", "B", "B", "B", "B", "B", "B", "B", "B", "B", "B", "B", "Ta", "Ta", "Ta", "Ta", "Ta", "Ta", "Ta", "Ta", "Ta", "Ta", "Ta", "Ta", "B", "B", "B", "B", "B", "B", "B", "B", "B", "B", "B", "B", "Ta", "Ta", "Ta", "Ta", "Ta", "Ta", "Ta", "Ta", "Ta", "Ta", "Ta", "Ta", "B", "B", "B", "B", "B", "B", "Cu", "Cu", "Cu", "Cu", "Cu", "Cu", "Cu", "Cu", "Cu", "Cu", "Cu", "Cu", "Cu", "Cu", "Cu", "Au", "Au", "Au", "Au", "Au", "Cu", "Cu", "Cu", "Cu", "Cu", "Cu", "Cu", "Cu", "Cu", "Cu", "Cu", "Cu", "Cu", "Cu", "Cu", "Au", "Au", "Au", "Au", "Au", "Cu", "Cu", "Cu", "Cu", "Cu", "Cu", "Cu", "Cu", "Cu", "Cu", "Cu", "Cu", "Cu", "Cu", "Cu", "Au", "Au", "Au", "Au", "Au", "Cu", "Cu", "Cu", "Cu", "Cu", "Cu", "Cu", "Cu", "Cu", "Cu", "Cu", "Cu", "Cu", "Cu", "Cu", "Au", "Au", "Au", "Au", "Au"], "positions_angstrom": [[-3.413, 3.931, 5.5], [-8.044, 3.931, 5.5], [-12.676, 3.931, 5.5], [-6.889, 8.323, 5.5], [-11.52, 8.323, 5.5], [-2.257, 8.323, 5.5], [-13.88, 1.878, 5.654], [-4.616, 1.878, 5.654], [-9.248, 1.878, 5.654], [-3.461, 6.27, 5.654], [-8.092, 6.27, 5.654], [-12.724, 6.27, 5.654], [-2.282, 0.153, 6.122], [-6.914, 0.153, 6.122], [-11.545, 0.153, 6.122], [-5.758, 4.546, 6.122], [-10.39, 4.546, 6.122], [-15.021, 4.546, 6.122], [-2.376, 2.531, 6.036], [-7.007, 2.531, 6.036], [-11.639, 2.531, 6.036], [-5.851, 6.923, 6.036], [-10.483, 6.923, 6.036], [-15.115, 6.923, 6.036], [-3.39, 1.636, 7.627], [-8.022, 1.636, 7.627], [-12.654, 1.636, 7.627], [-6.866, 6.029, 7.627], [-11.498, 6.029, 7.627], [-2.234, 6.029, 7.627], [-3.495, 4.016, 7.821], [-8.126, 4.016, 7.821], [-12.758, 4.016, 7.821], [-6.97, 8.408, 7.821], [-11.602, 8.408, 7.821], [-2.339, 8.408, 7.821], [-1.14, 2.262, 8.265], [-5.771, 2.262, 8.265], [-10.403, 2.262, 8.265], [-4.616, 6.654, 8.265], [-9.247, 6.654, 8.265], [-13.879, 6.654, 8.265], [-2.41, 0.248, 8.452], [-7.042, 0.248, 8.452], [-11.674, 0.248, 8.452], [-5.886, 4.64, 8.452], [-10.518, 4.64, 8.452], [-1.254, 4.64, 8.452], [-2.228, 3.758, 9.843], [-6.866, 3.755, 9.847], [-11.489, 3.755, 9.871], [-5.708, 8.148, 9.863], [-10.334, 8.148, 9.842], [-14.969, 8.15, 9.847], [-3.493, 1.737, 10.02], [-8.127, 1.738, 10.026], [-12.754, 1.738, 10.027], [-6.972, 6.128, 10.029], [-11.599, 6.128, 10.028], [-2.338, 6.131, 10.016], [-3.464, 8.775, 10.475], [-8.089, 8.771, 10.451], [-12.718, 8.775, 10.444], [-4.616, 4.382, 10.448], [-9.247, 4.379, 10.483], [-13.876, 4.38, 10.457], [-1.246, 2.37, 10.649], [-5.887, 2.366, 10.635], [-10.501, 2.373, 10.685], [-4.73, 6.766, 10.66], [-9.345, 6.754, 10.656], [-13.989, 6.758, 10.638], [-2.219, 1.488, 12.058], [-6.837, 1.486, 12.082], [-11.467, 1.486, 12.048], [-5.692, 5.866, 12.056], [-10.324, 5.88, 12.066], [-14.945, 5.886, 12.069], [-2.332, 3.852, 12.214], [-6.967, 3.838, 12.221], [-11.624, 3.856, 12.292], [-5.836, 8.236, 12.274], [-10.431, 8.238, 12.202], [-15.082, 8.237, 12.223], [-13.88, 2.096, 12.624], [-4.611, 2.128, 12.592], [-9.236, 2.091, 12.704], [-3.476, 6.501, 12.628], [-8.086, 6.508, 12.656], [-12.73, 6.51, 12.622], [-1.225, 0.098, 12.832], [-5.847, 0.095, 12.757], [-10.456, 0.067, 12.714], [-4.647, 4.448, 12.75], [-9.354, 4.482, 12.829], [-13.95, 4.515, 12.791], [-13.81, 9.887, 14.203], [-12.67, 14.864, 14.24], [-22.32, 11.703, 14.758], [-18.6, 7.96, 14.736], [-17.392, 13.057, 14.67], [-16.228, 8.949, 14.686], [-14.906, 14.03, 14.862], [-10.591, 10.634, 15.163], [-23.364, 15.946, 15.099], [-19.923, 12.608, 14.672], [-16.562, 16.128, 14.844], [-12.807, 12.312, 14.755], [-9.171, 8.588, 14.62], [-21.823, 14.37, 14.256], [-18.328, 10.595, 14.273], [-15.406, 11.548, 15.09], [-11.782, 8.308, 14.752], [-10.413, 13.38, 14.796], [-20.659, 9.673, 14.939], [-18.919, 15.051, 15.106], [-14.443, 12.747, 17.088], [-10.84, 9.091, 17.072], [-23.33, 14.419, 17.024], [-19.598, 10.967, 16.902], [-15.823, 7.545, 17.07], [-17.056, 11.802, 17.019], [-13.288, 8.298, 17.002], [-11.993, 13.594, 16.933], [-22.278, 10.087, 16.908], [-20.817, 15.348, 16.898], [-15.178, 10.02, 17.039], [-13.827, 15.331, 16.807], [-10.095, 11.975, 17.092], [-20.284, 8.384, 17.129], [-18.919, 13.492, 17.046], [-16.403, 14.435, 16.939], [-12.648, 10.904, 16.914], [-8.972, 7.394, 16.948], [-21.425, 12.739, 16.951], [-17.75, 9.218, 16.903], [-16.704, 10.331, 19.134], [-15.317, 15.603, 19.134], [-11.61, 12.088, 19.134], [-21.798, 8.574, 19.134], [-20.411, 13.846, 19.134], [-14.157, 11.21, 19.134], [-10.45, 7.696, 19.134], [-22.958, 12.967, 19.134], [-19.251, 9.453, 19.134], [-17.864, 14.724, 19.134], [-16.011, 12.967, 19.134], [-12.304, 9.453, 19.134], [-10.917, 14.724, 19.134], [-21.105, 11.21, 19.134], [-17.398, 7.696, 19.134], [-14.851, 8.574, 19.134], [-13.464, 13.846, 19.134], [-9.757, 10.332, 19.134], [-22.265, 15.603, 19.134], [-18.558, 12.088, 19.134], [-13.771, 9.746, 21.28], [-12.384, 15.017, 21.28], [-22.572, 11.503, 21.28], [-18.865, 7.989, 21.28], [-17.478, 13.26, 21.28], [-16.318, 8.867, 21.28], [-14.931, 14.138, 21.28], [-11.224, 10.624, 21.28], [-23.732, 15.896, 21.28], [-20.025, 12.381, 21.28], [-16.784, 15.895, 21.28], [-13.077, 12.381, 21.28], [-9.37, 8.867, 21.28], [-21.878, 14.138, 21.28], [-18.171, 10.624, 21.28], [-15.624, 11.503, 21.28], [-11.917, 7.989, 21.28], [-10.53, 13.26, 21.28], [-20.718, 9.746, 21.28], [-19.331, 15.017, 21.28]]}, "structure_relaxed_by_DFT": {"cell_angstrom": [[-2.32, 8.785, 0.0], [-13.895, 0.0, 0.0], [0.0, 0.0, 26.78]], "elements": ["B", "B", "B", "B", "B", "B", "Ta", "Ta", "Ta", "Ta", "Ta", "Ta", "Ta", "Ta", "Ta", "Ta", "Ta", "Ta", "B", "B", "B", "B", "B", "B", "B", "B", "B", "B", "B", "B", "Ta", "Ta", "Ta", "Ta", "Ta", "Ta", "Ta", "Ta", "Ta", "Ta", "Ta", "Ta", "B", "B", "B", "B", "B", "B", "B", "B", "B", "B", "B", "B", "Ta", "Ta", "Ta", "Ta", "Ta", "Ta", "Ta", "Ta", "Ta", "Ta", "Ta", "Ta", "B", "B", "B", "B", "B", "B", "B", "B", "B", "B", "B", "B", "Ta", "Ta", "Ta", "Ta", "Ta", "Ta", "Ta", "Ta", "Ta", "Ta", "Ta", "Ta", "B", "B", "B", "B", "B", "B", "Cu", "Cu", "Cu", "Cu", "Cu", "Cu", "Cu", "Cu", "Cu", "Cu", "Cu", "Cu", "Cu", "Cu", "Cu", "Au", "Au", "Au", "Au", "Au", "Cu", "Cu", "Cu", "Cu", "Cu", "Cu", "Cu", "Cu", "Cu", "Cu", "Cu", "Cu", "Cu", "Cu", "Cu", "Au", "Au", "Au", "Au", "Au", "Cu", "Cu", "Cu", "Cu", "Cu", "Cu", "Cu", "Cu", "Cu", "Cu", "Cu", "Cu", "Cu", "Cu", "Cu", "Au", "Au", "Au", "Au", "Au", "Cu", "Cu", "Cu", "Cu", "Cu", "Cu", "Cu", "Cu", "Cu", "Cu", "Cu", "Cu", "Cu", "Cu", "Cu", "Au", "Au", "Au", "Au", "Au"], "positions_angstrom": [[-3.413, 3.931, 5.5], [-8.044, 3.931, 5.5], [-12.676, 3.931, 5.5], [-6.889, 8.323, 5.5], [-11.52, 8.323, 5.5], [-2.257, 8.323, 5.5], [-13.88, 1.878, 5.654], [-4.616, 1.878, 5.654], [-9.248, 1.878, 5.654], [-3.461, 6.27, 5.654], [-8.092, 6.27, 5.654], [-12.724, 6.27, 5.654], [-2.282, 0.153, 6.122], [-6.914, 0.153, 6.122], [-11.545, 0.153, 6.122], [-5.758, 4.546, 6.122], [-10.39, 4.546, 6.122], [-15.021, 4.546, 6.122], [-2.376, 2.531, 6.036], [-7.007, 2.531, 6.036], [-11.639, 2.531, 6.036], [-5.851, 6.923, 6.036], [-10.483, 6.923, 6.036], [-15.115, 6.923, 6.036], [-3.39, 1.636, 7.627], [-8.022, 1.636, 7.627], [-12.654, 1.636, 7.627], [-6.866, 6.029, 7.627], [-11.498, 6.029, 7.627], [-2.234, 6.029, 7.627], [-3.495, 4.016, 7.821], [-8.126, 4.016, 7.821], [-12.758, 4.016, 7.821], [-6.97, 8.408, 7.821], [-11.602, 8.408, 7.821], [-2.339, 8.408, 7.821], [-1.14, 2.262, 8.265], [-5.771, 2.262, 8.265], [-10.403, 2.262, 8.265], [-4.616, 6.654, 8.265], [-9.247, 6.654, 8.265], [-13.879, 6.654, 8.265], [-2.41, 0.248, 8.452], [-7.042, 0.248, 8.452], [-11.674, 0.248, 8.452], [-5.886, 4.64, 8.452], [-10.518, 4.64, 8.452], [-1.254, 4.64, 8.452], [-2.23, 3.762, 9.831], [-6.869, 3.761, 9.831], [-11.497, 3.759, 9.863], [-5.713, 8.152, 9.85], [-10.338, 8.154, 9.829], [-14.974, 8.153, 9.832], [-3.508, 1.748, 10.015], [-8.141, 1.751, 10.023], [-12.771, 1.75, 10.025], [-6.989, 6.142, 10.028], [-11.614, 6.138, 10.026], [-2.353, 6.144, 10.012], [-3.477, 8.79, 10.473], [-8.098, 8.791, 10.453], [-12.729, 8.792, 10.443], [-4.624, 4.402, 10.437], [-9.26, 4.398, 10.493], [-13.886, 4.397, 10.459], [-1.261, 2.386, 10.645], [-5.901, 2.386, 10.624], [-10.519, 2.39, 10.677], [-4.746, 6.783, 10.649], [-9.358, 6.774, 10.655], [-14.006, 6.776, 10.628], [-2.227, 1.51, 12.045], [-6.853, 1.506, 12.084], [-11.472, 1.503, 12.045], [-5.693, 5.882, 12.05], [-10.33, 5.907, 12.055], [-14.958, 5.902, 12.062], [-2.344, 3.879, 12.195], [-6.965, 3.864, 12.187], [-11.642, 3.879, 12.271], [-5.844, 8.26, 12.241], [-10.444, 8.264, 12.175], [-15.086, 8.261, 12.198], [-13.897, 2.119, 12.617], [-4.627, 2.158, 12.575], [-9.227, 2.122, 12.676], [-3.475, 6.528, 12.605], [-8.093, 6.536, 12.654], [-12.75, 6.54, 12.604], [-1.255, 0.138, 12.848], [-5.864, 0.125, 12.774], [-10.457, 0.102, 12.717], [-4.658, 4.477, 12.736], [-9.378, 4.518, 12.847], [-13.971, 4.545, 12.809], [-13.794, 9.9, 14.194], [-12.69, 14.876, 14.21], [-22.384, 11.661, 14.713], [-18.599, 7.979, 14.663], [-17.426, 13.005, 14.651], [-16.242, 8.957, 14.618], [-14.934, 13.995, 14.774], [-10.682, 10.632, 15.113], [-23.36, 15.921, 15.054], [-19.959, 12.596, 14.613], [-16.616, 16.146, 14.802], [-12.826, 12.352, 14.699], [-9.202, 8.566, 14.586], [-21.807, 14.362, 14.236], [-18.389, 10.58, 14.215], [-15.402, 11.541, 15.054], [-11.813, 8.263, 14.738], [-10.413, 13.383, 14.761], [-20.71, 9.627, 14.875], [-18.942, 15.036, 15.066], [-14.448, 12.754, 17.014], [-10.842, 9.081, 17.004], [-23.342, 14.409, 16.964], [-19.619, 10.959, 16.803], [-15.848, 7.532, 17.01], [-17.06, 11.784, 16.961], [-13.304, 8.283, 16.942], [-12.007, 13.578, 16.867], [-22.297, 10.068, 16.843], [-20.837, 15.338, 16.839], [-15.194, 9.984, 16.954], [-13.844, 15.306, 16.722], [-10.098, 11.963, 17.009], [-20.292, 8.383, 17.054], [-18.929, 13.461, 16.969], [-16.425, 14.425, 16.852], [-12.667, 10.89, 16.839], [-8.983, 7.374, 16.878], [-21.446, 12.731, 16.868], [-17.77, 9.213, 16.828], [-16.717, 10.328, 19.038], [-15.33, 15.599, 19.038], [-11.623, 12.085, 19.038], [-21.811, 8.571, 19.038], [-20.424, 13.842, 19.038], [-14.17, 11.206, 19.038], [-10.463, 7.692, 19.038], [-22.971, 12.963, 19.038], [-19.264, 9.449, 19.038], [-17.877, 14.72, 19.038], [-16.023, 12.963, 19.038], [-12.316, 9.449, 19.038], [-10.929, 14.72, 19.038], [-21.117, 11.206, 19.038], [-17.41, 7.692, 19.038], [-14.863, 8.571, 19.038], [-13.476, 13.842, 19.038], [-9.769, 10.328, 19.038], [-22.277, 15.599, 19.038], [-18.57, 12.085, 19.038], [-13.783, 9.742, 21.183], [-12.396, 15.013, 21.183], [-22.584, 11.499, 21.183], [-18.877, 7.985, 21.183], [-17.49, 13.256, 21.183], [-16.33, 8.864, 21.183], [-14.943, 14.135, 21.183], [-11.236, 10.62, 21.183], [-23.744, 15.892, 21.183], [-20.037, 12.378, 21.183], [-16.797, 15.892, 21.183], [-13.09, 12.378, 21.183], [-9.382, 8.864, 21.183], [-21.891, 14.135, 21.183], [-18.184, 10.62, 21.183], [-15.637, 11.499, 21.183], [-11.93, 7.985, 21.183], [-10.542, 13.256, 21.183], [-20.731, 9.742, 21.183], [-19.344, 15.013, 21.183]]}, "work_of_adhesion_is_capped": "The calculated work to part is larger than the metal's own work of cohesion, so the work of adhesion is the latter. The work to part is the interface's, and a margin of under about 0.1 J/m² doesn't settle which would break first.", "run_times": ["search of a film's placings with PET-MAD (176 atoms): 127 s on 16 vCPUs (AMD EPYC).", "r²SCAN+rVV10 relaxation of a slab, 5 runs (80 to 176 atoms): 84 to 2,047 s each on 16 vCPUs (AMD EPYC, Intel Xeon)."]}